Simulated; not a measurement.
{"formula": "SrLaCuGaO5", "space_group": "Cc", "property": "magnetic ground state among collinear orders", "method": {"name": "r²SCAN", "program": "dft", "known_error": "On insulators without a U in our tests, it told rightly whether a magnet has a net moment or is an antiferromagnet in 124 of 135, missed measured ordered moments by 0.4 μB on average, and gave an order to 9 of 22 that really have none. Its competing phases and elements may have used any of our builds. Put on one zero, their energies agreed within 0.13 meV per atom in nine of ten, but about one magnetic run in fifty ended in another state."}, "notes": ["The moments are spins alone, and a site's is that within a sphere whose radius is about 0.4 of its atom's shortest bond."], "caution": "Some of these results are doubtful; see the notes after them.", "values": {"magnetic_order": "antiferromagnetic", "kind_of_order_is_decided_in_this_method": true, "net_moment_μB_per_formula_unit": 0.0, "site_moments_μB": {"Cu": [0.51, -0.51]}, "list_of_orders": [{"order": "the ground state's order (spins opposed in all of the Cu–Cu pairs at 3.83 Å, all at 3.85 Å and all at 8.31 Å)", "energy_meV_per_magnetic_atom": -86}, {"order": "spins opposed in all of the Cu–Cu pairs at 3.83 Å, all at 3.85 Å and none at 8.31 Å", "energy_meV_per_magnetic_atom": -86}, {"order": "spins opposed in none of the Cu–Cu pairs at 3.83 Å, all at 3.85 Å and half at 8.31 Å", "energy_meV_per_magnetic_atom": -29}, {"order": "spins opposed in half of the Cu–Cu pairs at 3.83 Å, half at 3.85 Å and half at 8.31 Å", "energy_meV_per_magnetic_atom": -27}, {"order": "parallel spins (0.2 μB on Cu)", "energy_meV_per_magnetic_atom": 0}]}, "structure": {"cell": {"a": 17.389, "b": 5.539, "c": 5.333, "beta": 107.57}, "sites": [["Sr", "4a", 0, 0.2347, 0], ["La", "4a", 0.2145, 0.2664, 0.2112], ["Cu", "4a", 0.1071, 0.2484, 0.6065], ["Ga", "4a", 0.3614, 0.183, 0.8208], ["O", "4a", 0.1114, 0.4952, 0.3566], ["O", "4a", 0.1219, 0.0009, 0.8724], ["O", "4a", 0.2633, 0.3166, 0.7979], ["O", "4a", 0.3544, 0.1283, 0.4613], ["O", "4a", 0.462, 0.2931, 0.9815]], "relaxed_in": "r²SCAN", "starting_structure": "a calculated one from the Materials Project"}, "ground_state": {"method": "r²SCAN", "program": "dft", "energy_above_hull_meV_per_atom": 5}, "notes_on_the_results": {"notes": ["By their coarse meshes of k-points, the list's energies can be several meV off.", "Learned potentials relaxed some other structures of this formula and put them higher, and DFT didn't calculate them, so one may still be lower.", "Spins are opposed in all of the Cu–Cu pairs at 3.83 Å and in all at 3.86 Å. The spins form alternating (110) layers, 2.6 Å apart. The pairs that O bridges at over 140° are Cu–O–Cu at 3.83 Å (165°) and 3.86 Å (175°), all opposed.", "This is the lowest state found from 12 collinear starts. The list's distances and energies, per Cu, are from rougher runs with fewer k-points, on the structure relaxed from parallel spins. With the two compared states relaxed and with the full k-points, this state lies 90 meV per Cu below the state without moments. The list leaves out further states, from −16.5 up. In the list, the state at 0 is a metal.", "Without a U, the gap in r²SCAN of a compound with moments on an open d shell can be several times too narrow."]}}